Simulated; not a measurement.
{"formula": "Mg3Pd2Zn2Ga4", "space_group": "P-3m1", "property": "relaxed structure and formation energy", "method": {"name": "r²SCAN", "program": "dft", "known_error": "On alloys and other crystals with few anions or none in our tests, it missed measured formation enthalpies by 0.05 eV per atom and volumes by 1.5% on average. Its competing phases and elements may have used any of our builds. Put on one zero, their energies agreed within 0.13 meV per atom in nine of ten, but about one magnetic run in fifty ended in another state."}, "notes": ["A learned potential took the relaxation's first steps, and DFT finished it. No distortion of lower symmetry was looked for, except any that an order of spins or orbitals brings, so the crystal may be unstable against one.", "The hull is built from a list of measured and predicted phases of these elements, in the same method. Most of those were relaxed by a learned potential and then loosely by DFT, which in a few left the potential's cell as it was.", "In our tests the cohesive energies of 22 transition metals missed by 0.4 eV per atom on average, and a compound carries its elements' errors in proportion.", "The states at the Fermi level are averaged over about 0.1 eV.", "A label such as Mg1 counts that element's sites, in the structure's order.", "Our list of phases has no other structure of this formula, so none was compared."], "values": {"formation_energy_eV_per_atom": -0.32, "energy_above_hull_meV_per_atom": 75, "cohesive_energy_eV_per_atom": 2.83, "band_gap_eV": 0.0, "states_at_fermi_level_per_eV_per_atom": 0.3, "unenhanced_sommerfeld_coefficient_mJ_per_K2_per_mol_of_atoms": 0.7, "density_g_per_cm3": 6.05, "volume_Å3_per_atom": 17.34, "magnetic_order": "none", "dimensions_of_bonding": 3, "is_polar": false, "nearest_neighbours_Å": {"Pd–Ga": 2.53, "Zn–Ga": 2.59, "Mg–Ga": 2.78}, "neighbours": {"Mg1": "6 Ga at 2.85 Å, 6 Pd at 2.95 Å and 2 Mg at 2.99 Å", "Mg2": "6 Ga (3 at 2.78 and 3 at 3.02 Å), 3 Pd at 2.92 Å, 1 Mg at 2.99 Å and 3 Zn at 3.09 Å", "Pd": "5 Ga (3 at 2.53, 1 at 2.65 and 1 at 2.86 Å) and 6 Mg (3 at 2.92 and 3 at 2.95 Å)", "Zn": "4 Ga (1 at 2.59 and 3 at 2.60 Å), 3 Mg at 3.09 Å and 3 Zn at 3.20 Å", "Ga1": "4 Zn (1 at 2.59 and 3 at 2.60 Å), 1 Pd at 2.65 Å and 3 Mg at 2.78 Å", "Ga2": "4 Pd (3 at 2.53 and 1 at 2.86 Å) and 6 Mg (3 at 2.85 and 3 at 3.02 Å)"}, "shortest_distances_of_other_pairs_Å": {"Ga–Ga": 3.67, "Pd–Pd": 3.96}, "lowest_mixture_of_other_formulas": [{"formula": "MgPdGa2", "space_group": "Cmcm", "share_of_atoms": 0.502, "formation_energy_eV_per_atom": -0.476, "structure_is_from": "OQMD"}, {"formula": "Mg2PdZn3", "space_group": "R-3m", "share_of_atoms": 0.306, "formation_energy_eV_per_atom": -0.409, "structure_is_from": "Alexandria"}, {"formula": "Mg2Ga5", "space_group": "I4/mmm", "share_of_atoms": 0.158, "formation_energy_eV_per_atom": -0.137, "structure_is_from": "the Materials Project"}, {"formula": "Pd2Zn11", "space_group": "I-43m", "share_of_atoms": 0.034, "formation_energy_eV_per_atom": -0.261, "structure_is_by_analogy": true}], "energy_above_that_mixture_meV_per_atom": 75}, "structure": {"cell": {"a": 4.368, "c": 11.54}, "sites": [["Mg", "1a", 0, 0, 0], ["Mg", "2c", 0, 0, 0.2594], ["Pd", "2d", "1/3", "2/3", 0.1321], ["Zn", "2d", "1/3", "2/3", 0.5855], ["Ga", "2d", "1/3", "2/3", 0.3614], ["Ga", "2d", "1/3", "2/3", 0.8843]], "relaxed_in": "r²SCAN", "before_relaxation": {"source": "a calculated one from the Alexandria database", "space_group": "P-3m1", "cell": {"a": 4.392, "c": 11.846}, "sites": [["Mg", "1a", 0, 0, 0], ["Mg", "2c", 0, 0, 0.2562], ["Pd", "2d", "1/3", "2/3", 0.1319], ["Zn", "2d", "1/3", "2/3", 0.5841], ["Ga", "2d", "1/3", "2/3", 0.3595], ["Ga", "2d", "1/3", "2/3", 0.8862]]}}, "notes_on_the_results": {"notes": ["The formation energy is relative to hcp Mg, fcc Pd (ferromagnetic in r²SCAN, unlike the real metal; the moments lower that metal by about 10 meV per Pd atom), hcp Zn and α-Ga.", "No lower state came from starting with parallel spins."]}, "run_times": {"relaxation_and_ground_state": ["The learned potential PET-MAD, first guess at the structure, which DFT may not use (11 atoms): 13 s on 4 vCPUs (AMD EPYC).", "r²SCAN single point, 5 runs (11 atoms): from 10 s (192 k-points, light settings) to 26 s (576 k-points) on 4 vCPUs (AMD EPYC), summing to 80 s.", "r²SCAN relaxation, 2 runs (11 atoms, 6 steps): 12 s (243 k-points) and 17 s (576 k-points) on 16 vCPUs (AMD EPYC).", "r²SCAN single point with band energies (11 atoms, 243 k-points, bands at 139 k-points): 14 s on 16 vCPUs (AMD EPYC).", "Together these used 18 vCPU-minutes."]}}